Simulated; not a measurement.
{"formula": "W3MoAl", "space_group": "C2/m", "property": "orbital make-up of the electronic states", "method": {"name": "r²SCAN, with Löwdin's projections of the states", "program": "our DFT code", "known_error": "In our tests on 61 crystals, our DFT code and VASP agreed within 0.05 eV on a centre and 1 point on a share nine times in ten, but another choice of orbitals often changes a share by 10 to 60% of itself, and typically moves a centre by 0.1 eV, or by 0.3 for an early metal's d and 0.7 for a metal's p."}, "notes": ["Our DFT code projects the states on free atoms' orbitals, made orthogonal by Löwdin's method, and our own script averages over energy, so counts and shares are approximate.", "A shell's centre is the mean energy of the middle 80% of its filled states, over all its element's atoms, and its marks are the means around their 10% and 90% points. Its count includes its share of the bonds, so a formally empty shell has one too.", "Energies are from the Fermi level, and states are counted down to −17 eV. A shell may have gaps between its marks, so its centre is a mean and needn't be a level. Weight in a distant band can pull a mark far out, and the centre too.", "Densities of states are of both spins, and are converged to about 5%, except beside narrow peaks and in dips. Those at the Fermi level are averaged over about 0.1 eV, so beside a steep edge they take in its tail.", "The rest of the states lies in shells that aren't named, such as most elements' outer s, or in no orbital, as between the atoms. Most metals' empty p shells aren't projected on, so their neighbours' counts and shares take in part of that weight.", "These states are calculated without spin–orbit coupling, which would split W 5d."], "structure": {"cell": {"a": 9.913, "b": 3.174, "c": 9.914, "beta": 90.18}, "sites": [["W", "4i", 0.0432, 0, 0.1517], ["W", "4i", 0.1506, 0, 0.4579], ["W", "4i", 0.3492, 0, 0.0422], ["Mo", "4i", 0.4578, 0, 0.3483], ["Al", "4i", 0.2489, 0, 0.7493]], "relaxed_in": "r²SCAN", "starting_structure": "a calculated one from the Alexandria database"}, "values": {"filled_shells": {"W 5d": {"electrons_per_atom": 5.0, "centre_eV": -2.71, "lower_mark_eV": -5.0, "upper_mark_eV": -0.8}, "Mo 4d": {"electrons_per_atom": 5.3, "centre_eV": -2.62, "lower_mark_eV": -4.9, "upper_mark_eV": -0.8}, "Al 3p": {"electrons_per_atom": 2.4, "centre_eV": -3.41, "lower_mark_eV": -6.5, "upper_mark_eV": -0.9}}, "states_at_the_fermi_level_per_eV_per_atom": 0.48, "mean_states_per_eV_per_atom_in_ranges_from_the_fermi_level": {"−1.5 to 0 eV": 0.82, "−0.3 to 0 eV": 0.51, "0 to 0.3 eV": 0.43, "0 to 1.5 eV": 0.42}, "shares_at_the_fermi_level_percent": {"W 5d": 63, "Mo 4d": 22, "Al 3p": 5, "the rest": 9}, "states_at_the_fermi_level_per_eV_per_atom_of_its_element": {"W 5d": 0.5, "Mo 4d": 0.54, "Al 3p": 0.13}}, "ground_state": {"method": "r²SCAN", "program": "our DFT code", "energy_above_hull_meV_per_atom": 93, "magnetic_order": "none"}, "notes_on_the_results": {"notes": ["Within 1.5 eV of the Fermi level the density of states, per eV and atom and averaged over about 0.1 eV, is highest (1.10) at −1.30 eV. Within 1.5 eV of the Fermi level it is lowest (0.23) at +0.55 eV."]}, "run_times": {"this_property": ["Our DFT code, r²SCAN single point with density of states (10 atoms, 576 k-points, 3,388-point k-mesh for the density of states): 1.9 min on 16 vCPUs (Intel Xeon)."]}}